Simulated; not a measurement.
{"formula": "ZnMn2S4", "space_group": "Fd-3m", "property": "a calculation that gave no result", "of": {"calculation": "magnetocrystalline anisotropy", "settings": {"functional": "r2SCAN", "self-consistent": false}}, "method": {"name": "magnetocrystalline anisotropy, for the crystal as relaxed in r²SCAN", "program": "dft"}, "notes": ["The remaining notes are on the crystal's structure and ground state.", "Without a U, r²SCAN can turn an insulating sulfide or selenide with moments into a metal, as r²SCAN did GaV₄S₈ in our tests, though most such metals had no gap in HSE06 either.", "r²SCAN can give a metal moments that are too large, or that the real one lacks, and can choose the wrong order."], "caution": "The crystal's structure or ground state is in some doubt; see the notes after the results.", "structure": {"origin_choice": 2, "cell": {"a": 10.112}, "sites": [["Zn", "8a", 0.125, 0.125, 0.125], ["Mn", "16d", 0.5, 0.5, 0.5], ["S", "32e", 0.2579, 0.2579, 0.2579]], "relaxed_in": "r²SCAN", "starting_structure": "a calculated one from the Materials Project"}, "ground_state": {"method": "r²SCAN", "program": "dft", "energy_above_hull_meV_per_atom": 39, "magnetic_order": "ferromagnetic"}, "notes_on_the_results": {"notes": ["It gave no orbital moments. Spin–orbit coupling is added to the collinear state by second variation. In r²SCAN the spin moments within atomic spheres are Mn 3.83, S −0.06 μB. The net spin moment gives μ₀M = 0.72 T. The crystal and its order are cubic, so to second order in the coupling no direction is favoured. The fourth-order constant that is left isn't calculated. In a metal it is usually some hundredths of a MJ/m³, but can be much more where an atom has a large orbital moment. Orbital moments within atomic spheres are all under 0.002 μB. The finest k-mesh has 216 points, with 145 empty bands and a smearing of 0.1 eV.", "The remaining notes are on the crystal's structure and ground state.", "The Mn ions lie on a symmetry axis and, by a rough count from the net moment, may have their d level partly filled, and no run started from a Jahn–Teller distortion that alternates from ion to ion. So r²SCAN could have missed a gap that needs such a distortion, or an order of the orbitals or charges."]}, "run_times": {"this_calculation": ["r²SCAN single point with force-theorem magnetic anisotropy (14 atoms, 6×6×6 k-mesh, spin-polarised): 27 s on 16 vCPUs (AMD EPYC)."]}}